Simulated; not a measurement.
{"formula": "Rb2Na3CuAs2", "space_group": "P6_3/mmc", "property": "orbital make-up of the electronic states", "method": {"name": "r²SCAN+rVV10, with Löwdin's projections of the states", "program": "our DFT code", "known_error": "In our tests on 61 crystals, our DFT code and VASP agreed within 0.05 eV on a centre and 1 point on a share nine times in ten, but another choice of orbitals often changes a share by 10 to 60% of itself, and typically moves a centre by 0.1 eV, or by 0.3 for an early metal's d and 0.7 for a metal's p."}, "notes": ["Our DFT code projects the states on free atoms' orbitals, made orthogonal by Löwdin's method, and our own script averages over energy, so counts and shares are approximate.", "A shell's centre is the mean energy of the middle 80% of its filled states, over all its element's atoms, and its marks are the means around their 10% and 90% points. Its count includes its share of the bonds, so a formally empty shell has one too.", "Energies are from the valence-band top, and states are counted down to −12 eV, or −17 for Rb 4p, As 4s and As 4p. A shell may have gaps between its marks, so its centre is a mean and needn't be a level. Weight in a distant band can pull a mark far out, and the centre too.", "The shares of the highest filled and the lowest empty state are means over any states that are degenerate with them. Those within 0.3 eV can differ, since a flatter band nearby can outweigh that state.", "These states are calculated without spin–orbit coupling, which would split Rb 4p."], "caution": "Some of these results are doubtful; see the notes after them.", "structure": {"cell": {"a": 5.208, "c": 19.663}, "sites": [["Rb", "4f", "1/3", "2/3", 0.0521], ["Na", "2c", "1/3", "2/3", 0.25], ["Na", "4e", 0, 0, 0.1609], ["Cu", "2d", "1/3", "2/3", 0.75], ["As", "4f", "1/3", "2/3", 0.6349]], "relaxed_in": "r²SCAN+rVV10", "starting_structure": "a calculated one, made by putting other elements into a structure from the Materials Project or the Crystallography Open Database and relaxing it with the learned potential PET-OMat"}, "values": {"filled_shells": {"Rb 4p": {"electrons_per_atom": 6.0, "centre_eV": -12.4, "lower_mark_eV": -12.7, "upper_mark_eV": -12.1}, "Cu 3d": {"electrons_per_atom": 9.8, "centre_eV": -2.39, "lower_mark_eV": -3.0, "upper_mark_eV": -1.5}, "As 4s": {"electrons_per_atom": 1.8, "centre_eV": -9.64, "lower_mark_eV": -10.0, "upper_mark_eV": -7.9}, "As 4p": {"electrons_per_atom": 4.7, "centre_eV": -1.41, "lower_mark_eV": -3.1, "upper_mark_eV": -0.2}}, "shares_within_0.3_eV_of_the_valence_band_top_percent": {"As 4p": 79, "Cu 3d": 15, "the rest": 6}, "shares_within_0.3_eV_of_the_conduction_band_bottom_percent": {"As 4s": 21, "As 4p": 9, "Cu 3d": 6, "the rest": 64}, "shares_of_the_highest_filled_state_percent": {"As 4p": 82, "Cu 3d": 14, "the rest": 4}, "shares_of_the_lowest_empty_state_percent": {"As 4s": 23, "Cu 3d": 8, "As 4p": 1, "the rest": 68}}, "ground_state": {"method": "r²SCAN+rVV10", "program": "our DFT code", "energy_above_hull_meV_per_atom": 40, "magnetic_order": "none"}, "notes_on_the_results": {"notes": ["The highest energy at which Rb 4p holds most of the states is −12.11 eV, and the next band begins 2.05 eV above that.", "The rest of the states lies in shells that aren't named, such as most elements' outer s, or in no orbital, as between the atoms. At the conduction-band bottom it is so large that the named shells are a poor description. Most metals' empty p shells aren't projected on, so their neighbours' counts and shares take in part of that weight.", "The remaining notes are on the crystal's structure and ground state.", "At its size, the gap in r²SCAN+rVV10 is typically 20 to 40% too narrow, by our tests, and can be under half the real one."]}, "run_times": {"this_property": ["Our DFT code, r²SCAN+rVV10 single point with density of states (16 atoms, 147 k-points, 432-point k-mesh for the density of states): 25 s on 16 vCPUs (Intel Xeon)."]}}